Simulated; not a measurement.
{"formula": "ZrNiZnIn", "space_group": "F-43m", "property": "relaxed structure and formation energy", "method": {"name": "r²SCAN", "program": "dft", "known_error": "On alloys and other crystals with few anions or none in our tests, it missed measured formation enthalpies by 0.05 eV per atom and volumes by 1.5% on average. Its competing phases and elements may have used any of our builds. Put on one zero, their energies agreed within 0.13 meV per atom in nine of ten, but about one magnetic run in fifty ended in another state."}, "notes": ["A learned potential took the relaxation's first steps, and DFT finished it. No distortion of lower symmetry was looked for, except any that an order of spins or orbitals brings, so the crystal may be unstable against one.", "The hull is built from a list of measured and predicted phases of these elements, in the same method. Most of those were relaxed by a learned potential and then loosely by DFT, which in a few left the potential's cell as it was.", "In our tests the cohesive energies of 22 transition metals missed by 0.4 eV per atom on average, and a compound carries its elements' errors in proportion.", "The states at the Fermi level are averaged over about 0.1 eV.", "Our list of phases has no other structure of this formula, so none was compared."], "values": {"formation_energy_eV_per_atom": -0.333, "energy_above_hull_meV_per_atom": 81, "cohesive_energy_eV_per_atom": 3.89, "band_gap_eV": 0.0, "states_at_fermi_level_per_eV_per_atom": 0.37, "unenhanced_sommerfeld_coefficient_mJ_per_K2_per_mol_of_atoms": 0.87, "density_g_per_cm3": 8.34, "volume_Å3_per_atom": 16.43, "magnetic_order": "none", "dimensions_of_bonding": 3, "is_polar": false, "nearest_neighbours_Å": {"Ni–In": 2.77, "Zr–Ni": 2.77, "Zr–Zn": 2.77}, "neighbours": {"Zr": "4 Ni at 2.77 Å, 4 Zn at 2.77 Å and 6 In at 3.20 Å", "Ni": "4 Zr at 2.77 Å, 4 In at 2.77 Å and 6 Zn at 3.20 Å", "Zn": "4 Zr at 2.77 Å, 4 In at 2.77 Å and 6 Ni at 3.20 Å", "In": "4 Ni at 2.77 Å, 4 Zn at 2.77 Å and 6 Zr at 3.20 Å"}, "lowest_mixture_of_other_formulas": [{"formula": "ZrNiIn", "space_group": "Pmma", "share_of_atoms": 0.357, "formation_energy_eV_per_atom": -0.497, "structure_is_from": "Alexandria"}, {"formula": "ZrNi2Zn3", "space_group": "P6/mmm", "share_of_atoms": 0.357, "formation_energy_eV_per_atom": -0.357, "structure_is_from": "Alexandria"}, {"formula": "Zr2Zn3In3", "space_group": "Pmmm", "share_of_atoms": 0.191, "formation_energy_eV_per_atom": -0.371, "structure_is_by_analogy": true}, {"formula": "Zr2NiIn5", "space_group": "P4_2/mnm", "share_of_atoms": 0.095, "formation_energy_eV_per_atom": -0.398, "structure_is_from": "the Materials Project"}], "energy_above_that_mixture_meV_per_atom": 81}, "structure": {"cell": {"a": 6.406}, "sites": [["Zr", "4a", 0, 0, 0], ["Ni", "4c", 0.25, 0.25, 0.25], ["Zn", "4d", 0.75, 0.75, 0.75], ["In", "4b", 0.5, 0.5, 0.5]], "relaxed_in": "r²SCAN", "before_relaxation": {"source": "a calculated one from the Alexandria database", "space_group": "F-43m", "cell": {"a": 6.47}, "sites": [["Zr", "4a", 0, 0, 0], ["Ni", "4c", 0.25, 0.25, 0.25], ["Zn", "4d", 0.75, 0.75, 0.75], ["In", "4b", 0.5, 0.5, 0.5]]}}, "notes_on_the_results": {"notes": ["The formation energy is relative to ω-Zr (lower in r²SCAN than its usual form), ferromagnetic fcc Ni, hcp Zn and tetragonal In.", "No lower state came from starting with parallel or opposed spins."]}, "run_times": {"relaxation_and_ground_state": ["The learned potential PET-OMat, first guess at the structure, which DFT may not use (4 atoms): 10 s on 4 vCPUs (AMD EPYC).", "r²SCAN single point, 7 runs: from 6 s (4 atoms, 5×5×5 k-mesh, spin-polarised) to 18 s (8 atoms, 256 k-points, spin-polarised, light settings) on 4 vCPUs (AMD EPYC), summing to 70 s.", "r²SCAN relaxation, 2 runs (4 atoms): 11 s (8×8×8 k-mesh, 4 steps) and 18 s (15×15×15 k-mesh, 3 steps) on 4 vCPUs (AMD EPYC).", "r²SCAN single point with band energies (4 atoms, 9×9×9 k-mesh, bands at 132 k-points): 11 s on 4 vCPUs (AMD EPYC).", "Together these used 8.0 vCPU-minutes."]}}